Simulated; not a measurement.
{"formula": "Ba2CuHgO4", "space_group": "P4/mmm", "property": "refractive index and optical absorption", "method": {"name": "r²SCAN by independent particles, moved to HSE06's gap, without excitons, local fields, phonons or spin–orbit coupling", "program": "dft", "known_error": "We have no test on magnets, and in our tests on 54 other crystals with direct gaps over 1.2 eV, it missed the refractive index measured below the gap by 3% on average."}, "notes": ["In a magnet one shift for all transitions is crude, and those within an ion's own shell, which colour many such crystals, are missing. If p, d or f levels of Hg form a band edge, spin–orbit coupling mixes them, which can shrink the spread between polarisations.", "The onsets share the error of HSE06's gap. In our tests on nine magnetic oxides of copper, HSE06's gap was always wider than the measured one, by 1.4 eV on average.", "The remaining notes are on the crystal's structure and ground state.", "r²SCAN can choose the wrong magnetic order, or give one to a crystal that really has none."], "caution": "The crystal's structure or ground state is in some doubt; see the notes after the results.", "values": {"refractive_index_at_long_wavelengths": 2.23, "electronic_permittivity": 4.97, "refractive_index_at_589_nm": 2.59, "refractive_index_at_589_nm_by_polarisation": {"across c": 2.71, "along c": 2.33}, "birefringence_at_long_wavelengths": 0.02, "birefringence_at_589_nm": 0.383, "abbe_number": null, "onset_of_direct_absorption_at_1_per_μm_eV": 2.51, "onset_above_band_gap_eV": 0.89, "onset_of_direct_absorption_at_10_per_μm_eV": 2.51, "direct_absorption_at_589_nm_per_μm": 0, "efficiency_of_an_ideal_solar_cell_0.5_μm_thick_by_direct_absorption_percent": 7.2}, "structure": {"cell": {"a": 3.888, "c": 9.632}, "sites": [["Ba", "2g", 0, 0, 0.196], ["Cu", "1c", 0.5, 0.5, 0], ["Hg", "1d", 0.5, 0.5, 0.5], ["O", "2f", 0, 0.5, 0], ["O", "2h", 0.5, 0.5, 0.2948]], "relaxed_in": "r²SCAN", "starting_structure": "a calculated one from the Materials Project"}, "ground_state": {"method": "r²SCAN", "program": "dft", "energy_above_hull_meV_per_atom": 0, "magnetic_order": "antiferromagnetic"}, "notes_on_the_results": {"notes": ["Every transition is moved up by 1.25 eV, which makes the least direct gap 2.51 eV, as in HSE06. The band gap in HSE06 is 1.62 eV, and without phonons nothing is absorbed between the two.", "The transition across r²SCAN's least direct gap is allowed: its Kane energy 2|p|²/m is 1.61 eV, as a mean over polarisations (2.4 across c and 0.00 along c).", "Some polarisation reaches 1 per μm at 2.51 eV, and at 2.64 eV all of them do, a spread of 0.13 eV. By axis, it is first reached at 2.51 eV across c and 2.64 eV along c.", "Up to 10 eV, the mean ε₂, smoothed, has peaks of 8.0 at 2.6 eV, 2.6 at 4.4 eV, 2.6 at 5.7 eV and 5.5 at 7.7 eV.", "The mean index rises by 1.0017 from 656 to 486 nm, for an Abbe number of 1.6, which doesn't count, since the crystal absorbs at or near those wavelengths.", "Sunlight (AM1.5G) offers 24.8 mA/cm² above the band gap of 1.62 eV, of which a film 500 nm thick on a mirror, with no reflection at its front, absorbs 6.1 by direct transitions. With only the radiative loss of a perfect absorber with that gap, a film's efficiency would be 7.2%. With so indirect a gap a real film also absorbs with a phonon's help, as silicon does, and could be far more efficient.", "The remaining notes are on the crystal's structure and ground state.", "Without a U, the gap in r²SCAN of a compound with moments on an open d shell can be several times too narrow."]}, "run_times": {"this_property": ["HSE06 single point with band energies (16 atoms, 32 k-points, bands at 4 k-points, spin-polarised): 50 s on 16 vCPUs (AMD EPYC).", "r²SCAN single point with independent-particle optics, 2 runs (16 atoms, 147 k-points, spin-polarised): 73 s (1 k-point for the optics, 43 empty bands) and 13 min (78 empty bands) on 4 vCPUs (AMD EPYC).", "Together these used 69 vCPU-minutes."]}}